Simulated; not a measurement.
{"formula": "Ni3Tl2S2", "space_group": "R-3m", "property": "surface energy and work function", "of": {"face": "(0 0 0 1)", "terminations": ["Tl, with S at 0.85 Å beneath it as cut", "S, with Ni3Tl at 1.46 Å beneath it as cut"]}, "method": {"name": "r²SCAN on a slab", "program": "dft", "known_error": "In our r²SCAN tests on four faces of Fe and Ni, work functions were 0.25 to 1.0 eV too low, and Fe's mean surface energy matched measurement; other magnets' are untested."}, "notes": ["The slab was started in the crystal's magnetic order, and no other was tried at the face.", "The surface stress is rough: in our test on one face of a metal, it went from 0.8 to 1.9 N/m with the mesh and the thickness.", "The slab's two sides differ, so its energy and stress are their means, and any pair of numbers is in the order of the terminations.", "The slab is bare and stoichiometric. A learned potential (PET-OMat) chose its cut and starting positions, from which r²SCAN relaxed it, with its middle held. A reconstruction may have been missed, and no other thickness was tried.", "The values leave out spin–orbit coupling."], "caution": "Some of these results are doubtful; see the notes after them.", "structure": {"cell": {"a": 5.487, "c": 13.879}, "sites": [["Ni", "9d", 0.5, 0, 0.5], ["Tl", "3a", 0, 0, 0], ["Tl", "3b", 0, 0, 0.5], ["S", "6c", 0, 0, 0.2719]], "relaxed_in": "r²SCAN", "starting_structure": "a calculated one from the Materials Project", "slab": {"atoms": 21, "thickness_A": 13.9, "surface_cell": {"a": 5.49, "b": 5.49, "gamma": 120.0}}}, "values": {"mean_surface_energy_J_per_m2": 0.35, "work_function_eV": [4.01, 5.29], "mean_tensile_surface_stress_averaged_over_directions_N_per_m": 1.3, "outer_atoms_move_out_from_slab_middle_A": [{"Tl": 0.19}, {"S": -0.01}]}, "ground_state": {"method": "r²SCAN", "program": "dft", "energy_above_hull_meV_per_atom": 0, "magnetic_order": "ferromagnetic", "kind_of_order_is_decided_in_this_method": false}, "notes_on_the_results": {"notes": ["The atoms of so soft a crystal can stay where the learned potential left them, with forces under the limit, so the outer atoms' moves are unsure.", "The cut breaks 11.5 Ni–Tl (2.80 Å) bonds per nm², besides 19.2 Tl–S (3.17 to 3.28 Å) contacts, for the two new faces together.", "Another cut of this face gives 0.33 J/m².", "The remaining notes are on the crystal's structure and ground state.", "The magnetic order is undecided, since the lowest states are too close to rank with confidence. DFT often gives a metal weak moments that the real one lacks, so this one's may not be real."]}, "run_times": {"this_property": ["The learned potential PET-OMat, first guess at the structure, which DFT may not use (7 atoms): 10 s on 4 vCPUs (AMD EPYC).", "The learned potential PET-OMat, screening and relaxations of candidate slabs, 3 runs (at most 96 atoms): from 49 s (1 face) to 4.1 min (12 faces) on 16 vCPUs, summing to 5.8 min.", "r²SCAN relaxation in a fixed cell, 4 runs (spin-polarised, cell with vacuum, 5 steps): from 59 s (21 atoms, 49 k-points) to 4.2 min (42 atoms, 28 k-points) on 16 vCPUs, summing to 9.2 min.", "r²SCAN single point, 8 runs (spin-polarised): from 27 s (7 atoms, 1,500 k-points) to 6.9 min (42 atoms, 60 k-points, cell with vacuum) on 16 vCPUs (Intel Xeon), summing to 23 min.", "Together these used 10 vCPU-hours.", "These runs were for 4 cuts of its faces together."]}}